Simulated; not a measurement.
{"formula": "C6H7NO2", "space_group": "P-1", "property": "relaxed structure and formation energy", "method": {"name": "r²SCAN+rVV10", "program": "dft", "known_error": "On molecular and organic crystals with hydrogen in our tests, none with a Hubbard U, it put 14 formation energies 0.1 eV per atom below their measured enthalpies, and made volumes 5% too small, on average."}, "notes": ["The hull is built from a list of measured and predicted phases of these elements, in the same method. Most of those were relaxed by a learned potential and then loosely by DFT, which in a few left the potential's cell as it was.", "The formation energy leaves out zero-point energy, which matters with so much hydrogen.", "The cohesive energy is relative to free atoms, and not to free molecules.", "An organic compound can lie far above the hull and still keep, since its bonds change only over high barriers.", "The groups are judged by their atoms' distances, and leave out bonds to metals.", "A label such as C1 counts that element's sites, in the structure's order.", "The formation energy is relative to graphite, H₂ molecules, O₂ molecules and N₂ molecules.", "In a crystal of molecules, the gap in r²SCAN+rVV10 was typically 35 to 45% narrower than by G₀W₀ in our tests."], "values": {"formation_energy_eV_per_atom": -0.291, "energy_above_hull_meV_per_atom": 205, "cohesive_energy_eV_per_atom": 4.86, "band_gap_eV": 3.96, "gap_is_direct": false, "least_direct_gap_eV": 4.14, "density_g_per_cm3": 1.52, "volume_Å3_per_atom": 8.54, "magnetic_order": "none", "covalent_groups_of_non_metals_per_formula_unit": {"C6H7NO2": 1}, "dimensions_of_bonding": 0, "is_polar": false, "nearest_neighbours_Å": {"H–O": 0.99, "C–H": 1.08, "C–N": 1.34, "C–C": 1.38}, "neighbours": {"C1 and C5": "1 H at 1.08 Å and 2 C at 1.38 to 1.39 Å (C–C–C 119°)", "C2 and C6": "1 H at 1.09 Å, 1 N at 1.34 Å and 1 C at 1.38 to 1.39 Å (N–C–C 123°)", "C3": "1 H at 1.10 Å, 2 O at 1.40 and 1.41 Å and 1 C at 1.51 Å", "C4": "3 C (2 at 1.39 and 1 at 1.51 Å)", "H1, H2, H4, H6 and H7": "1 C at 1.08 to 1.10 Å", "H3": "1 O at 0.99 Å, facing 1 O at 1.74 Å (O–H···O 174°)", "H5": "1 O at 1.02 Å, facing 1 N at 1.65 Å (O–H···N 178°)", "O1 and O2": "1 H at 0.99 to 1.02 Å and 1 C at 1.40 to 1.41 Å", "N": "2 C at 1.34 Å (118° apart)"}, "lowest_mixture_of_other_formulas": [{"formula": "NH3·H2O", "space_group": "Pbca", "share_of_atoms": 0.438, "formation_energy_eV_per_atom": -0.675}, {"formula": "C", "share_of_atoms": 0.375}, {"formula": "H2O", "space_group": "R-3", "share_of_atoms": 0.188, "formation_energy_eV_per_atom": -1.067, "structure_is_from": "the Materials Project"}], "energy_above_that_mixture_meV_per_atom": 205}, "measured": ["Measured at 153 K: a = 6.320 Å, b = 6.990 Å, c = 7.571 Å, α = 84.76°, β = 69.55° and γ = 67.04° (Mantero et al., Acta Crystallographica E, 2006; COD 2210911). The relaxed volume is 5.2% smaller. In the measured cell, the relaxed fractional coordinates put every atom but H within 0.06 Å of its measured place, and every H within 0.19 Å. A measured place of H is often rough, above all where it was found with X-rays, which hardly see H and put it too near the atom that it is bonded to.", "Measured: volume 9.00 Å³/atom (153 K, diffraction)."], "structure": {"cell": {"a": 6.229, "b": 6.771, "c": 7.525, "alpha": 84.8, "beta": 69.85, "gamma": 66.7}, "sites": [["C", "2i", 0.0315, 0.2066, 0.1704], ["C", "2i", 0.0675, 0.2247, 0.9781], ["C", "2i", 0.1775, 0.1991, 0.4464], ["C", "2i", 0.2032, 0.226, 0.2391], ["C", "2i", 0.4041, 0.2631, 0.1103], ["C", "2i", 0.428, 0.2753, 0.9202], ["H", "2i", 0.0627, 0.7869, 0.082], ["H", "2i", 0.1285, 0.8208, 0.7335], ["H", "2i", 0.1603, 0.5871, 0.4583], ["H", "2i", 0.2675, 0.0268, 0.4672], ["H", "2i", 0.2879, 0.2892, 0.6295], ["H", "2i", 0.4142, 0.7017, 0.1846], ["H", "2i", 0.4597, 0.719, 0.8413], ["O", "2i", 0.0706, 0.7388, 0.4352], ["O", "2i", 0.2978, 0.3148, 0.4924], ["N", "2i", 0.2627, 0.2565, 0.8544]], "relaxed_in": "r²SCAN+rVV10", "before_relaxation": {"source": "a measured one from the Crystallography Open Database", "space_group": "P-1", "cell": {"a": 6.32, "b": 6.99, "c": 7.571, "alpha": 84.76, "beta": 69.55, "gamma": 67.04}, "sites": [["C", "2i", 0.0313, 0.2096, 0.1691], ["C", "2i", 0.0696, 0.226, 0.9776], ["C", "2i", 0.1711, 0.2019, 0.4448], ["C", "2i", 0.2003, 0.2268, 0.2378], ["C", "2i", 0.4003, 0.2605, 0.11], ["C", "2i", 0.4256, 0.2723, 0.9207], ["H", "2i", 0.048, 0.7844, 0.068], ["H", "2i", 0.1084, 0.8131, 0.7479], ["H", "2i", 0.154, 0.596, 0.456], ["H", "2i", 0.2562, 0.0513, 0.463], ["H", "2i", 0.281, 0.284, 0.618], ["H", "2i", 0.4353, 0.707, 0.1657], ["H", "2i", 0.4816, 0.7246, 0.848], ["O", "2i", 0.0749, 0.7348, 0.4382], ["O", "2i", 0.2908, 0.3138, 0.4897], ["N", "2i", 0.2634, 0.2557, 0.8538]]}}, "notes_on_the_results": {"notes": ["DFT reaches this structure both by itself and after a learned potential has taken the relaxation's first steps. No distortion of lower symmetry was looked for, except any that an order of spins or orbitals brings, so the crystal may be unstable against one.", "Its volume ends 5% smaller than in the measured structure from which it began. The calculation leaves out thermal and zero-point expansion.", "The strongest bonds, judged by their lengths, form separate C₆H₇O₂N groups, and the shortest contact between those is H–N at 1.65 Å. Between atoms other than H it is O–N at 2.66 Å.", "Another structure of this formula, a measured one (COD 2238639) in space group P2_1/c, made of separate C₆H₇O₂N molecules whose atoms are bonded differently, lies 73 meV per atom below the crystal. That structure has a formation energy of −0.364 eV per atom and 8.5 Å³ per atom, and is listed with 64 atoms in its primitive cell. On its own mesh of k-points, that structure's gap is 3.5 eV in r²SCAN+rVV10.", "The relaxed crystal is itself among the listed phases, and the Materials Project or the COD lists a sample in its space group.", "No moments survive from a start with parallel spins.", "The band gap is indirect, from the zone-boundary point k = (0.5, 0, 0.5) to Γ. The least direct gap lies at a point near k = (0.22, −0.1, 0.49). Here k is in the reciprocal axes of the conventional cell."]}, "run_times": {"relaxation_and_ground_state": ["The learned potential PET-MAD, first guess at the structure, which DFT may not use (32 atoms): 27 s on 4 vCPUs (AMD EPYC).", "r²SCAN+rVV10 single point, 2 runs (32 atoms, 36 k-points, spin-polarised): 39 to 63 s each on 16 vCPUs (AMD EPYC).", "r²SCAN+rVV10 relaxation, 5 runs (32 atoms): from 25 s (48 k-points, 2 steps) to 4.4 min (36 k-points, 20 steps) on 16 vCPUs, summing to 6.5 min.", "r²SCAN+rVV10 single point with band energies, 3 runs (32 atoms, 48 k-points): from 7 s (bands at 45 k-points) to 17 s (bands at 59 k-points) on 16 vCPUs (AMD EPYC), summing to 35 s.", "Together these used 2.4 vCPU-hours."]}}